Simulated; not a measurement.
{"formula": "TlCu2SnBr8", "space_group": "P-1", "property": "refractive index and optical absorption", "method": {"name": "r²SCAN+rVV10 by independent particles, moved to HSE06's gap, without excitons, local fields, phonons or spin–orbit coupling", "program": "dft", "known_error": "We have no test on magnets, and in our tests on 54 other crystals with direct gaps over 1.2 eV, it missed the refractive index measured below the gap by 3% on average."}, "notes": ["The onsets share the error of HSE06's gap. We have no test on such magnets, and in our tests on 44 magnetic insulators of 3d metals HSE06 missed the measured gap by 0.7 eV on average.", "The remaining notes are on the crystal's structure and ground state.", "r²SCAN binds monovalent Cu in halides too weakly against divalent Cu and the metal, by 0.3 to 0.5 eV for each Cu atom in our tests against measurement. So it makes the real CuCl, CuBr and CuI unstable, and halides with less Cu too stable.", "r²SCAN+rVV10 can choose the wrong magnetic order, or give one to a crystal that really has none."], "caution": "Some of these results are doubtful; see the notes after them.", "values": {"refractive_index_at_long_wavelengths": 2.36, "electronic_permittivity": 5.56, "refractive_index_at_589_nm": 2.11, "refractive_index_at_589_nm_by_polarisation": {"perpendicular to the ac plane": 1.82, "at 29° from a": 2.18, "at 36° from c": 2.3}, "birefringence_at_long_wavelengths": 0.515, "birefringence_at_589_nm": 0.475, "abbe_number": null, "onset_of_direct_absorption_at_1_per_μm_eV": 0.93, "onset_above_band_gap_eV": 0.01, "onset_of_direct_absorption_at_10_per_μm_eV": 1.01, "direct_absorption_at_589_nm_per_μm": 3.7, "efficiency_of_an_ideal_solar_cell_0.5_μm_thick_by_direct_absorption_percent": 29.3}, "structure": {"cell": {"a": 6.44, "b": 6.902, "c": 9.165, "alpha": 113.62, "beta": 96.96, "gamma": 94.66}, "sites": [["Tl", "1a", 0, 0, 0], ["Cu", "2i", 0.3431, 0.3785, 0.8378], ["Sn", "1b", 0, 0, 0.5], ["Br", "2i", 0.0564, 0.7011, 0.213], ["Br", "2i", 0.1648, 0.786, 0.6459], ["Br", "2i", 0.3679, 0.238, 0.5531], ["Br", "2i", 0.5216, 0.7357, 0.9621]], "relaxed_in": "r²SCAN+rVV10", "starting_structure": "a calculated one from the Alexandria database"}, "ground_state": {"method": "r²SCAN+rVV10", "program": "dft", "energy_above_hull_meV_per_atom": 54, "magnetic_order": "antiferromagnetic"}, "notes_on_the_results": {"notes": ["Every transition is moved up by 0.56 eV, which makes the least direct gap 0.93 eV, as in HSE06. That is also its band gap, to within 0.02 eV.", "The transition across r²SCAN+rVV10's least direct gap is weak: its Kane energy 2|p|²/m is 0.06 eV, as a mean over polarisations. No transition at that point up to 3.0 eV higher has a mean Kane energy of 1 eV. But absorption is strong just above that gap, so the transition across the least direct gap doesn't describe the edge.", "Some polarisation reaches 1 per μm at 0.93 eV, and at 1.55 eV all of them do, a spread of 0.62 eV. The first polarisation lies at 40° from c and the last at 41° from a, 64° apart.", "Up to 8 eV, the mean ε₂, smoothed by 0.1 eV, has peaks of 4.0 at 1.1 eV, 1.3 at 3.3 eV and 5.3 at 6.3 eV.", "Light of 589 nm lies above the direct gap, so the index there is the real part of a complex one, which we haven't tested and which can change fast with the wavelength. The mean index rises by 0.0880 from 656 to 486 nm, for an Abbe number of 12.6, which doesn't count, since the crystal absorbs at or near those wavelengths.", "Sunlight (AM1.5G) offers 52.1 mA/cm² above the band gap of 0.92 eV, of which a film 500 nm thick on a mirror, with no reflection at its front, absorbs 50.5. With only the radiative loss of a perfect absorber with that gap, a film's efficiency would be 29.3%. That is as uncertain as the absorption near the edge.", "The shift exceeds the gap that it corrects, so the strength of the absorption near the edge is uncertain. Where that absorption is strong, the index is uncertain too, even at long wavelengths. In a magnet one shift for all transitions is crude, and those within an ion's own shell, which colour many such crystals, are missing. Local fields would lower the index and the absorption most for light polarised perpendicular to its layers. In our tests on four layered semiconductors, that index less the one within the layers was 0.2 to 0.6 too high, so a large birefringence may be half the real one, and a small one many times too small or of the wrong sign. If p, d or f levels of Tl form a band edge, spin–orbit coupling mixes them, which can brighten a weak or forbidden transition, though not one that parity forbids, and can shrink the spread between polarisations.", "The remaining notes are on the crystal's structure and ground state.", "The crystal's relaxation moved far from the starting structure.", "In r²SCAN+rVV10, a gap as narrow as this crystal's is often half the real one, or less."]}, "run_times": {"this_property": ["HSE06 single point with band energies (24 atoms, 12 k-points, bands at 4 k-points, spin-polarised): 57 s on 32 vCPUs (Intel Xeon).", "PBEsol+U single point (24 atoms, 4 k-points, spin-polarised): 15 s on 4 vCPUs (Intel Xeon).", "HSE06 single point (24 atoms, 12 k-points, spin-polarised): 65 s on 32 vCPUs (Intel Xeon).", "r²SCAN+rVV10 single point with independent-particle optics (24 atoms, 60 k-points, 249 bands, k·p interpolation between the k-points, spin-polarised): 2.7 min on 16 vCPUs (Intel Xeon).", "r²SCAN+rVV10 single point with independent-particle optics (24 atoms, 60 k-points, 1 k-point for the optics, 32 empty bands, spin-polarised): 2.2 min on 16 vCPUs (Intel Xeon).", "Together these used 2.4 vCPU-hours."]}}